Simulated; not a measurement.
{"formula": "Tm2Te4O11", "space_group": "C2/c", "property": "relaxed structure and formation energy", "method": {"name": "r²SCAN", "program": "our DFT code", "known_error": "On compounds of trivalent lanthanides with 4f in the core in our tests, it missed measured volumes by 1.5% and five formation enthalpies by 0.1 eV per atom on average. Its competing phases and elements may have used any of our builds. Put on one zero, their energies agreed within 0.13 meV per atom in nine of ten, but about one magnetic run in fifty ended in another state."}, "notes": ["A learned potential took the relaxation's first steps, and DFT finished it. No distortion of lower symmetry was looked for, except any that an order of spins or orbitals brings, so the crystal may be unstable against one.", "The values with spin–orbit coupling rest on a further run, with no atom moved. All the others leave it out. In our tests on six compounds, our DFT code and VASP differed by 0.01 eV per atom on average in the coupling's effect on the formation energy.", "The hull is built from a list of measured and predicted phases of these elements, in the same method. Most of those were relaxed by a learned potential and then loosely by DFT, which in a few left the potential's cell as it was.", "A label such as Te1 counts that element's sites, in the structure's order.", "Our list of phases has no other structure of this formula, so none was compared.", "Tm is calculated as trivalent, with its 4f electrons held in the core, so their moment and levels are left out. Its PAW file is pslibrary's, regenerated with an added f projector that was set by agreement with VASP.", "Holding 4f in the core leaves false steps in formation energy from one lanthanide to the next. In our tests against measurement, and relative to La₂O₃, the sesquioxides in plain r²SCAN are bound too weakly by 0.4 eV for each Pr, 0.25 for Nd and 0.1 for Sm, and too strongly by up to 0.1 for Tb to Er and 0.2 for Tm. Gd's and Lu's, with 4f in the valence, are 0.15 and 0.2 too weak on that scale. The steps are smaller in alloys. The energy above the hull mostly cancels these steps. A frozen 4f shell overstates the lanthanides' contraction. In our r²SCAN tests against measured cells, insulators' volumes were typically 2% too large with Pr or Nd and 1 to 2% too small with Dy to Tm, against 0.5% too large with Y, La or Lu. Tm's empty 4f level may really lie below the conduction band, and narrow the gap.", "The gap in r²SCAN is usually too narrow, unless a real 4f level lies inside it.", "Its values with spin–orbit coupling are our DFT code's without it, plus the changes that VASP finds in r²SCAN, since our DFT code can't add it with our PAW files that hold 4f electrons in the core."], "values": {"formation_energy_eV_per_atom": -2.021, "energy_above_hull_meV_per_atom": 0, "band_gap_eV": 3.8, "gap_is_direct": false, "least_direct_gap_eV": 3.9, "density_g_per_cm3": 7.08, "volume_Å3_per_atom": 14.13, "magnetic_order_without_4f_moments": "none", "formation_energy_with_spin_orbit_eV_per_atom": -2.007, "band_gap_with_spin_orbit_eV": 3.77, "least_direct_gap_with_spin_orbit_eV": 3.87, "dimensions_of_bonding": 3, "is_polar": false, "nearest_neighbours_Å": {"Te–O": 1.84, "Tm–O": 2.2}, "neighbours": {"Tm": "8 O at 2.20 to 2.48 Å", "Te1": "4 O (3 at 1.84 to 2.02 and 1 at 2.29 Å)", "Te2": "3 O (1 at 1.87, 1 at 1.88 and 1 at 1.91 Å) [TeO₃ trigonal pyramid]", "O1": "2 Te at 2.02 Å (142° apart)", "O2, O3 and O5": "1 Te at 1.87 to 1.91 Å and 2 Tm at 2.20 to 2.48 Å", "O4": "1 Te at 1.84 Å and 1 Tm at 2.23 Å", "O6": "2 Te at 1.91 and 2.29 Å and 1 Tm at 2.40 Å"}, "shortest_distances_of_other_pairs_Å": {"Tm–Tm": 3.71}, "lowest_mixture_of_other_formulas": [{"formula": "Tm2Te5O13", "space_group": "P-1", "share_of_atoms": 0.915, "formation_energy_eV_per_atom": -1.881, "structure_is_from": "the Materials Project"}, {"formula": "Tm6TeO12", "space_group": "R-3", "share_of_atoms": 0.083, "formation_energy_eV_per_atom": -3.506, "structure_is_by_analogy": true}, {"formula": "Te", "share_of_atoms": 0.002}], "energy_above_that_mixture_meV_per_atom": -10}, "measured": ["Measured at an unlisted temperature: a = 12.341 Å, b = 5.078 Å, c = 15.970 Å and β = 106.18° (Zeitschrift für Naturforschung B 59, 881, 2004; COD 7222552). The relaxed volume is the same. In the measured cell, the relaxed fractional coordinates put every atom within 0.05 Å of its measured place.", "Measured: volume 14.14 Å³/atom (diffraction)."], "structure": {"cell": {"a": 12.281, "b": 5.074, "c": 16.025, "beta": 105.75}, "sites": [["Tm", "8f", 0.1188, 0.2491, 0.0361], ["Te", "8f", 0.1217, 0.2193, 0.6974], ["Te", "8f", 0.1278, 0.2187, 0.3751], ["O", "4e", 0, 0.6511, 0.25], ["O", "8f", 0.0234, 0.0777, 0.5937], ["O", "8f", 0.0698, 0.3944, 0.4563], ["O", "8f", 0.1467, 0.4419, 0.1653], ["O", "8f", 0.208, 0.0479, 0.9477], ["O", "8f", 0.246, 0.0618, 0.6254]], "relaxed_in": "r²SCAN", "before_relaxation": {"source": "a measured one from the Crystallography Open Database", "space_group": "C2/c", "cell": {"a": 12.341, "b": 5.078, "c": 15.97, "beta": 106.18}, "sites": [["Tm", "8f", 0.1193, 0.2477, 0.0367], ["Te", "8f", 0.1221, 0.2233, 0.6997], ["Te", "8f", 0.1272, 0.2216, 0.3736], ["O", "4e", 0, 0.6468, 0.25], ["O", "8f", 0.0251, 0.0827, 0.5953], ["O", "8f", 0.0694, 0.393, 0.4555], ["O", "8f", 0.149, 0.4404, 0.1683], ["O", "8f", 0.2069, 0.0448, 0.9468], ["O", "8f", 0.2483, 0.059, 0.6282]]}}, "notes_on_the_results": {"notes": ["Through its 8 O, Tm shares edges with 3 Tm and 1 Te, and corners with 7 Te. Through its 4 O, Te1 shares an edge with 1 Tm, and corners with 2 Tm and 2 Te (Te–O–Te 117 to 142°). Through its 3 O, Te2 shares corners with 5 Tm and 1 Te (Te–O–Te 117°).", "The formation energy is relative to hcp Tm (taken without spin, though weak 5d moments would lower that metal by about 25 meV per atom in r²SCAN with 4f frozen), trigonal Te and O₂ molecules.", "The relaxed crystal is itself among the listed phases, one from the Materials Project, and the Materials Project or the COD lists a sample in its space group.", "No moments survive from a start with parallel spins.", "The band gap is indirect, from Γ to a point near k = (1, 0.4, 0). The least direct gap lies at a point near k = (1, 0.4, 0). Here k is in the reciprocal axes of the conventional cell.", "In VASP's r²SCAN, the gap with spin–orbit coupling is 3.75 eV, against 3.78 eV without it."]}, "run_times": {"relaxation_and_ground_state": ["The learned potential PET-OMat, first guess at the structure, which DFT may not use (34 atoms): 11 s on 4 vCPUs (Intel Xeon).", "Our DFT code, r²SCAN single point, 2 runs (34 atoms): 16 s (25 k-points, spin-polarised) and 23 s (108 k-points) on 16 vCPUs (AMD EPYC).", "Our DFT code, r²SCAN relaxation (34 atoms, 25 k-points, 8 steps): 23 s on 16 vCPUs (AMD EPYC).", "Our DFT code, r²SCAN single point with band energies, 2 runs (34 atoms, 25 k-points): 16 s (bands at 48 k-points) and 23 s (bands at 53 k-points) on 16 vCPUs (AMD EPYC)."]}}